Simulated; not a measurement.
{"formula": "K2LiInAs2", "space_group": "Cmce", "property": "point defect", "of": {"defect": "C on As's site", "site": ["As", "8e", 0.25, 0.3987, 0.25]}, "method": {"name": "DD-RSH-CAM supercell at one k-point, with the atoms held where r²SCAN+rVV10 left them after a search in PBEsol, and corrected for its size", "program": "VASP 6.6.1, with our DFT code for the band gap and the permittivities, and pydefect 0.10.1 for the correction", "known_error": "Four deep acceptors' levels were 0.4 to 1.2 eV deeper than measured."}, "notes": ["Charges from +1 to −1 were calculated, in a supercell of 48 atoms whose images lie 11.9 Å apart. There, at one mean-value k-point, away from Γ, VASP relaxed twelve defect structures with PBEsol, and then, with r²SCAN+rVV10, the best at each charge that the defect held. A relaxation stops, often at its first step in the second functional, once it is predicted to gain under 4 meV more in the first or 8 meV in the second, and that gain is counted. One that runs out of steps may have up to 50 meV left. The size correction (after Kumagai and Oba) uses a static permittivity of 9.0 to 14.0 by axis. Of two sites it is on the one that is lowest at a charge of −1, by 0.05 eV in PBEsol. Its other charges were started only there, and on another site its levels may differ.", "VASP then ran DD-RSH-CAM on four of the defect's structures and on the perfect cell, with the atoms held. Those are the states that were stable in r²SCAN or might become so, and the hybrid hasn't tested any other charge. The valence-band top is the perfect cell's highest level, moved by r²SCAN's step from its k-point to the true top, and the gap of 1.7 eV is DD-RSH-CAM's by our DFT code. DD-RSH-CAM's share of exact exchange falls from 100% at short range to 14% at long range, which is the inverse of the crystal's electronic permittivity, and is half way between at 0.4 Å.", "Each charge's spin was chosen at a k-point that splits degenerate levels, and in PBEsol unless another came close there, so a higher one may be the true one. Only the nearest neighbours are listed, so longer bonds may be left out.", "The remaining notes are on the crystal's structure and ground state.", "The gap in r²SCAN+rVV10 is typically 20 to 30% too narrow, by our tests."], "values": {"host_band_gap_eV": 1.72, "stable_charges": [1, 0, -1], "transition_levels": [{"charges": "+1/0", "above_valence_band_eV": 0.46, "below_conduction_band_eV": 1.26}, {"charges": "0/-1", "above_valence_band_eV": 1.03, "below_conduction_band_eV": 0.7}]}, "structure": {"cell": {"a": 12.818, "b": 15.461, "c": 6.367}, "sites": [["K", "8e", 0.25, 0.1766, 0.25], ["K", "8f", 0, 0.1741, 0.7263], ["Li", "8d", 0.3805, 0, 0], ["In", "8d", 0.1319, 0, 0], ["As", "8e", 0.25, 0.3987, 0.25], ["As", "8f", 0, 0.0984, 0.2312]], "relaxed_in": "r²SCAN+rVV10", "starting_structure": "a measured one from the Crystallography Open Database"}, "ground_state": {"method": "r²SCAN+rVV10", "program": "our DFT code", "energy_above_hull_meV_per_atom": 0, "magnetic_order": "none"}, "notes_on_the_results": {"notes": ["As the Fermi level rises through the gap, the defect's charge goes from +1 to 0, then −1. (+1/0) lies 0.46 eV above the valence-band top and 1.26 eV below the conduction-band bottom. (0/−1) lies 1.03 eV above the valence-band top and 0.70 eV below the conduction-band bottom.", "Counting from the valence-band top, the study from r²SCAN+rVV10's energies, in HSE06's gap of 1.4 eV, has (+1/0) at 0.06 eV; (0/−1) at 0.70 eV. That puts (+1/0) 1.36 eV and (0/−1) 0.72 eV below HSE06's conduction-band bottom.", "At a charge of −1, it has 2 In at 2.26 Å, 2 Li at 2.58 to 2.63 Å and 5 K at 3.33 to 3.43 Å, where As had 2 In at 2.70 Å, 2 Li at 2.79 Å and 5 K at 3.39 to 3.43 Å. At a charge of 0, with one unpaired electron and 69% of the atoms' spin on one C, it has 2 In at 2.31 Å, 2 Li at 2.65 to 2.71 Å and 5 K at 3.39 to 3.57 Å, where As had 2 In at 2.70 Å, 2 Li at 2.79 Å and 5 K at 3.39 to 3.43 Å. At a charge of +1, with two unpaired electrons and 72% of the atoms' spin on one C, it has 2 In at 2.30 Å and 2 Li at 2.56 to 2.61 Å, where As had 2 In at 2.70 Å, 2 Li at 2.79 Å and 5 K at 3.39 to 3.43 Å (of which 5 K are now 3.65 to 4.05 Å away), and lies 0.6 Å off the site."]}, "run_times": {"this_property": ["Our DFT code, r²SCAN DFPT permittivity and Born charges with their ground state (24 atoms, 45 k-points, further k-points of its own for the field's response): 64 s on 16 vCPUs (AMD EPYC).", "Our DFT code, RPA@r²SCAN dielectric matrix at one q-point with its ground state (24 atoms, 2 k-points, 2,632 empty bands, 100 eV screening cutoff): 3.3 min on 16 vCPUs (Intel Xeon).", "Our DFT code, DD-RSH-CAM single point (24 atoms, 45 k-points): 5.2 min on 32 vCPUs (AMD EPYC).", "Our DFT code, DD-RSH-CAM's screened stand-in single point with band energies (24 atoms, 45 k-points, bands at 1 k-point): 3.6 min on 32 vCPUs (AMD EPYC).", "Our DFT code, r²SCAN single point (24 atoms, 16 k-points): 22 s on 4 vCPUs (AMD EPYC).", "Our DFT code, r²SCAN single point (24 atoms, 72 k-points): 12 s on 16 vCPUs (AMD EPYC).", "Our DFT code, r²SCAN single point with band energies (24 atoms, 16 k-points, bands at 31 k-points): 12 s on 16 vCPUs (AMD EPYC).", "Our DFT code, r²SCAN single point with band energies, 3 runs (24 atoms, 16 k-points): from 27 s (bands at 9 k-points) to 31 s (bands at 5 k-points) on 4 vCPUs (AMD EPYC), summing to 86 s.", "Our DFT code, HSE06 single point with band energies (24 atoms, 45 k-points, bands at 1 k-point): 5.1 min on 32 vCPUs (AMD EPYC).", "Our DFT code, r²SCAN single point with band energies (24 atoms, 45 k-points, bands at 4 k-points): 12 s on 16 vCPUs (AMD EPYC).", "Our DFT code, r²SCAN DFPT Γ-point phonons, permittivity and Born charges with their ground state (24 atoms, 45 k-points, further k-points of its own for the field's response): 2.9 min on 16 vCPUs (AMD EPYC).", "pydefect, finite-size charge corrections, 19 runs: 2 to 3 s each on 4 vCPUs, summing to 39 s.", "Its runs, timed or not, include those on the perfect crystal, and the semilocal search for the defect's structures."]}}